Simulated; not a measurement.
{"formula": "La3GaSi3", "space_group": "Imm2", "property": "magnetic ground state among collinear orders", "method": {"name": "r²SCAN", "program": "dft", "known_error": "On metals with no moment on V to Ni or in an f shell in our tests, it told rightly whether a magnet has a net moment or is an antiferromagnet in 4 of 7, gave moments to 7 of 18 that have no magnetic order, and made weak magnets' moments several times too large. Its competing phases and elements may have used one too. Put on one zero, their energies agreed within 0.13 meV per atom in nine of ten, but about one magnetic run in fifty ended in another state."}, "notes": ["The moments are spins alone, and a site's is that within a sphere whose radius is about 0.4 of its atom's shortest bond.", "A label such as La1 counts that element's sites, in the structure's order.", "r²SCAN can give a metal moments that are too large, or that the real one lacks, and can choose the wrong order."], "caution": "Some of these results are doubtful; see the notes after them.", "structure": {"cell": {"a": 4.059, "b": 4.54, "c": 18.639}, "sites": [["La", "2a", 0, 0, 0], ["La", "2a", 0, 0, 0.3698], ["La", "2b", 0, 0.5, 0.6822], ["Ga", "2b", 0, 0.5, 0.2491], ["Si", "2a", 0, 0, 0.5466], ["Si", "2a", 0, 0, 0.8231], ["Si", "2b", 0, 0.5, 0.1185]], "relaxed_in": "r²SCAN", "starting_structure": "a calculated one from the Alexandria database"}, "values": {"magnetic_order": "ferromagnetic", "kind_of_order_is_decided_in_this_method": false, "net_moment_μB_per_formula_unit": 0.98, "magnetisation_T": 0.067, "site_moments_μB": {"La1": 0.16, "La2": 0.16}, "spin_polarisation_at_fermi_level_percent": -6, "list_of_orders": [{"order": "parallel spins", "energy_meV_per_magnetic_atom": 0}, {"order": "spins opposed in all of the La1–La2 pairs at 6.89 Å", "energy_meV_per_magnetic_atom": 2.9}, {"order": "no moments", "energy_meV_per_magnetic_atom": 44}]}, "ground_state": {"method": "r²SCAN", "program": "dft", "energy_above_hull_meV_per_atom": 7}, "notes_on_the_results": {"notes": ["By their coarse meshes of k-points, the list's energies can be several meV off.", "The polarisation is averaged over about 0.1 eV, and is negative since it favours the minority spin.", "The magnetic order is undecided, since the lowest states are too close to rank with confidence. One of them has opposed spins and no net moment, and the values are for another.", "No state is clearly lower than this one, of those found from 12 collinear starts. The list's distances and energies, per magnetic atom, are from rougher runs with fewer k-points, on the structure relaxed from parallel spins. With the full k-points, and relaxed only where that promised a gain, the best other state lies 2.0 meV per magnetic atom higher. One rougher run, whose opposed spins are slight within the atomic spheres, ended 2.9 meV per magnetic atom above parallel spins, and isn't counted among the other states. The atoms that count as magnetic here are 2/3 of the La."]}}